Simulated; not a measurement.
{"formula": "Zr9V4S", "space_group": "Cmcm", "property": "core-level shift in X-ray photoemission", "of": {"line": "Zr 3d", "reference": "zirconium, in space group 194"}, "method": {"name": "r²SCAN without spin–orbit coupling, with a core electron lifted to the Fermi level on one atom in a supercell of 112 atoms, and the valence electrons relaxed (ΔSCF). Our own script subtracts the reference crystal's result", "program": "VASP 6.6.1", "known_error": "Our only tests on magnets were ten lines of Fe, Co, Ni, NiO, Co₃Sn₂S₂, CuBi₂O₄ and VN (to which r²SCAN gives moments), of which divalent Cu's lay 1.5 eV below the measured one, and the others from 0.7 below to 0.4 above, while in ionic oxides without moments most lines were about 1 eV too high."}, "notes": ["The sites of Zr are numbered as the structure lists them, and a value without a site is the mean over its atoms.", "A positive shift is a higher binding energy than the reference's. The initial-state part is from the level's depth in the ground state, and the screening part is positive where the hole is screened less well than in the reference. Satellites, vibrations and surfaces are left out.", "The level's depth is from the crystal's own cell, and the screening part from two runs of the supercell with the same settings, with the hole and without. There the hole's atom is a species of its own, and the others may have softer PAW files.", "The reference was calculated at its measured structure.", "The remaining notes are on the crystal's structure and ground state.", "r²SCAN can give a metal moments that are too large, or that the real one lacks, and can choose the wrong order."], "caution": "The crystal's structure or ground state is in some doubt; see the notes after the results.", "structure": {"cell": {"a": 8.376, "b": 15.443, "c": 8.609}, "sites": [["Zr", "4c", 0, 0.4458, 0.25], ["Zr", "8f", 0, 0.194, 0.5391], ["Zr", "8g", 0.1947, 0.2681, 0.25], ["Zr", "16h", 0.1984, 0.4045, 0.5568], ["V", "4a", 0, 0, 0], ["V", "4c", 0, 0.1008, 0.25], ["V", "8g", 0.1631, 0.9488, 0.25], ["S", "4c", 0, 0.6842, 0.25]], "relaxed_in": "r²SCAN", "starting_structure": "a calculated one from the Materials Project"}, "values": {"binding_energy_from_the_fermi_level_eV": 178.57, "binding_energy_shift_eV": -0.23, "initial_state_part_eV": -0.24, "screening_part_eV": 0.01, "binding_energy_from_the_fermi_level_by_site_eV": {"Zr1": 178.54, "Zr2": 178.49, "Zr3": 178.78, "Zr4": 178.52}, "binding_energy_shift_by_site_eV": {"Zr1": -0.26, "Zr2": -0.31, "Zr3": -0.02, "Zr4": -0.28}, "initial_state_part_by_site_eV": {"Zr1": -0.22, "Zr2": -0.34, "Zr3": -0.02, "Zr4": -0.31}, "screening_part_by_site_eV": {"Zr1": -0.04, "Zr2": 0.03, "Zr3": 0.0, "Zr4": 0.03}, "counted_from": "the Fermi level", "reference_counted_from": "the Fermi level"}, "ground_state": {"method": "r²SCAN", "program": "our DFT code", "energy_above_hull_meV_per_atom": 44, "magnetic_order": "antiferromagnetic", "kind_of_order_is_decided_in_this_method": false}, "notes_on_the_results": {"notes": ["The spins were started in the crystal's antiferromagnetic order. The reference, zirconium, is calculated with no moments allowed, so any shift includes what the moments themselves do.", "The remaining notes are on the crystal's structure and ground state.", "The crystal's relaxation began in space group P6_3/mmc with 28 atoms in the primitive cell, and didn't keep that symmetry.", "The magnetic order is undecided, since the lowest states are too close to rank with confidence."]}, "run_times": {"this_property": ["VASP, r²SCAN ground state with its core levels (56 atoms, 90 k-points, spin-polarised): 12 h on 32 vCPUs (AMD EPYC).", "VASP, r²SCAN ground state with its core levels (2 atoms, 5,733 k-points): 45 s on 16 vCPUs (AMD EPYC).", "VASP, r²SCAN ΔSCF core-level binding energy from a ground state and a core-hole run, 5 runs: from 9.2 min (36 atoms, 48 k-points) to 6.3 h (112 atoms, 16 k-points, spin-polarised) on 16 vCPUs (AMD EPYC), summing to 20 h.", "Together these used 712 vCPU-hours.", "Its runs, timed or not, include those on its reference."]}}